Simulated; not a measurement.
{"formula": "TlAsS2", "space_group": "P2_1/c", "property": "the gap and the moments in a hybrid functional", "method": {"name": "a hybrid functional, starting from the crystal as relaxed in r²SCAN+rVV10", "program": "dft", "settings": {"hybrid": "PBE0"}, "run_in": "PBE0", "as_run": ["The DFT code calculated the crystal as relaxed in r²SCAN+rVV10, with no atom moved, in PBE0, which has 25% exact exchange at every range, with the rest of exchange and correlation from PBE."], "in_general": "Bands and any moments are made self-consistent in the hybrid from the ground state's magnetic order, with atoms held and without spin–orbit coupling. The less a crystal screens, the more exact exchange it needs. In our tests against 125 nonmagnetic solids' measured gaps, HSE06 was mostly nearer where PBE0 gave under 5 eV, which averaged 0.5 too wide. PBE0 was nearer above. Beyond 6.5 eV both fell short. The DFT code gives the levels and the moments, and our own scripts find the band edges among them.", "caveats": ["Spin–orbit coupling, which is left out, may narrow this gap. In our tests on 202 insulators with thallium, pooled over methods from PBE and r²SCAN to hybrids and G₀W₀, it took 0.15 eV off the gap in the median, and up to 1.0."]}, "notes": ["The DFT code calculated the crystal as relaxed in r²SCAN+rVV10, with no atom moved, in PBE0, which has 25% exact exchange at every range, with the rest of exchange and correlation from PBE."], "values": {"band_gap_by_PBE0_in_eV": 2.84}, "structure": {"cell": {"a": 6.097, "b": 11.36, "c": 12.3, "beta": 104.65}, "sites": [["Tl", "4e", 0.165, 0.1864, 0.0539], ["Tl", "4e", 0.2677, 0.5572, 0.8992], ["As", "4e", 0.2244, 0.6648, 0.1941], ["As", "4e", 0.4635, 0.0886, 0.8632], ["S", "4e", 0.1874, 0.5577, 0.6497], ["S", "4e", 0.2679, 0.0388, 0.681], ["S", "4e", 0.2788, 0.6851, 0.3754], ["S", "4e", 0.421, 0.2109, 0.3319]], "relaxed_in": "r²SCAN+rVV10", "starting_structure": "a measured one from the Crystallography Open Database"}, "notes_on_the_results": {"notes": ["Band gap (PBE0): 2.84 eV, indirect, from a point near k = (0.42, 0.04, −0.42) to Γ. The least direct gap is 3.05 eV, at a point near k = (0.42, 0.04, −0.42). Spin–orbit coupling, which is left out, may narrow this gap. In our tests on 202 insulators with thallium, pooled over methods from PBE and r²SCAN to hybrids and G₀W₀, it took 0.15 eV off the gap in the median, and up to 1.0. r²SCAN+rVV10's own gap is 1.74 eV, and its least direct gap is 1.91 eV. Here k is in the reciprocal axes of the conventional cell."]}, "run_times": {"this_calculation": ["PBE0 single point with band energies (32 atoms, 12 k-points, bands at 10 k-points): 86 s on 32 vCPUs (AMD EPYC)."]}}